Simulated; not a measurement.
{"formula": "Pd3PtGe2", "space_group": "Ibam", "property": "relaxed structure and formation energy", "method": {"name": "r²SCAN", "program": "our DFT code", "known_error": "On alloys and other crystals with few anions or none in our tests, it missed measured formation enthalpies by 0.05 eV per atom and volumes by 1.5% on average. Its competing phases and elements may have used any of our builds. Put on one zero, their energies agreed within 0.13 meV per atom in nine of ten, but about one magnetic run in fifty ended in another state."}, "notes": ["A learned potential took the relaxation's first steps, and DFT finished it. No distortion of lower symmetry was looked for, except any that an order of spins or orbitals brings, so the crystal may be unstable against one.", "The values with spin–orbit coupling rest on a further run, with no atom moved. All the others leave it out. In our tests on six compounds, our DFT code and VASP differed by 0.01 eV per atom on average in the coupling's effect on the formation energy.", "The hull is built from a list of measured and predicted phases of these elements, in the same method. Most of those were relaxed by a learned potential and then loosely by DFT, which in a few left the potential's cell as it was.", "In our tests the cohesive energies of 22 transition metals missed by 0.4 eV per atom on average, and a compound carries its elements' errors in proportion.", "The states at the Fermi level are averaged over about 0.1 eV.", "A label such as Pd1 counts that element's sites, in the structure's order.", "The formation energy is relative to fcc Pd (ferromagnetic in r²SCAN, unlike the real metal; the moments lower that metal by about 10 meV per Pd atom), fcc Pt and diamond Ge.", "Our list of phases has no other structure of this formula, so none was compared."], "structure": {"cell": {"a": 5.43, "b": 12.794, "c": 5.423}, "sites": [["Pd", "4a", 0, 0, 0.25], ["Pd", "8j", 0.2426, 0.1833, 0], ["Pt", "4b", 0.5, 0, 0.25], ["Ge", "8j", 0.2469, 0.3708, 0]], "relaxed_in": "r²SCAN", "before_relaxation": {"source": "a calculated one from the Alexandria database", "space_group": "Ibam", "cell": {"a": 5.47, "b": 12.925, "c": 5.464}, "sites": [["Pd", "4a", 0, 0, 0.25], ["Pd", "8j", 0.244, 0.1823, 0], ["Pt", "4b", 0.5, 0, 0.25], ["Ge", "8j", 0.2474, 0.37, 0]]}}, "values": {"formation_energy_eV_per_atom": -0.472, "energy_above_hull_meV_per_atom": 38, "cohesive_energy_eV_per_atom": 4.76, "band_gap_eV": 0.0, "states_at_fermi_level_per_eV_per_atom": 0.18, "unenhanced_sommerfeld_coefficient_mJ_per_K2_per_mol_of_atoms": 0.43, "density_g_per_cm3": 11.63, "volume_Å3_per_atom": 15.7, "magnetic_order": "none", "formation_energy_with_spin_orbit_eV_per_atom": -0.459, "band_gap_with_spin_orbit_eV": 0.0, "states_at_fermi_level_with_spin_orbit_per_eV_per_atom": 0.19, "dimensions_of_bonding": 3, "is_polar": false, "nearest_neighbours_Å": {"Pd–Ge": 2.4, "Pt–Ge": 2.52}, "neighbours": {"Pd1": "4 Ge at 2.54 Å, 6 Pd (2 at 2.71 and 4 at 3.01 Å) and 2 Pt at 2.71 Å [cuboctahedron]", "Pd2": "5 Ge (1 at 2.40 and 4 at 2.78 to 2.82 Å), 2 Pd at 3.01 Å and 2 Pt at 3.05 Å", "Pt": "4 Ge at 2.52 Å, 2 Pt at 2.71 Å and 6 Pd (2 at 2.71 and 4 at 3.05 Å) [cuboctahedron]", "Ge": "7 Pd at 2.40 to 2.82 Å and 2 Pt at 2.52 Å"}, "shortest_distances_of_other_pairs_Å": {"Ge–Ge": 3.81}, "lowest_mixture_of_other_formulas": [{"formula": "Pd2Ge", "space_group": "P-62m", "share_of_atoms": 0.5, "formation_energy_eV_per_atom": -0.522, "structure_is_from": "the Materials Project"}, {"formula": "PdPtGe", "space_group": "P-62m", "share_of_atoms": 0.5, "formation_energy_eV_per_atom": -0.497, "structure_is_from": "Alexandria"}], "energy_above_that_mixture_meV_per_atom": 38}, "notes_on_the_results": {"notes": ["The relaxed crystal is itself among the listed phases, one from Alexandria.", "No lower state came from starting with parallel spins.", "Its electrons could fill whole bands, but these overlap the next by at least 0.71 eV."]}, "run_times": {"relaxation_and_ground_state": ["The learned potential PET-MAD, first guess at the structure, which DFT may not use (12 atoms): 11 s on 4 vCPUs (Intel Xeon).", "Our DFT code, r²SCAN single point, 4 runs (12 atoms): from 19 s (72 k-points, spin-polarised) to 31 s (200 k-points, spin-polarised, light settings) on 4 vCPUs, summing to 99 s.", "Our DFT code, r²SCAN single point (12 atoms, 480 k-points): 11 s on 16 vCPUs (AMD EPYC).", "Our DFT code, r²SCAN relaxation, 2 runs (12 atoms): 11 s (200 k-points, 5 steps) and 15 s (480 k-points, 3 steps) on 16 vCPUs (AMD EPYC).", "Our DFT code, r²SCAN single point with band energies, 2 runs (12 atoms, 243 k-points): 13 s (bands at 195 k-points) and 29 s (bands at 629 k-points) on 16 vCPUs.", "Our DFT code, r²SCAN single point with band energies, 2 runs (12 atoms, 243 k-points): 29 s (bands at 17 k-points) and 32 s (bands at 13 k-points) on 4 vCPUs (AMD EPYC).", "Our DFT code, r²SCAN single point with density of states (12 atoms, 128 k-points, 1,024-point k-mesh for the density of states): 14 s on 16 vCPUs (AMD EPYC).", "Our DFT code, r²SCAN+SOC single point with density of states (12 atoms, 128 k-points, 1,024-point k-mesh for the density of states): 48 s on 16 vCPUs (AMD EPYC).", "Together these used 49 vCPU-minutes."]}}